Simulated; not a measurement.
{"formula": "Zr4O5N2", "space_group": "I4cm", "property": "lattice thermal conductivity", "of": {"temperature_K": 300}, "method": {"name": "the phonons' Boltzmann equation with three-phonon, four-phonon and isotope scattering, and wave-like tunnelling between branches, on forces from r²SCAN", "program": "The DFT code, phono3py 4.13 and FourPhonon 1.3, with our own scripts for the force constants", "known_error": "In our test of r²SCAN near 300 K on 44 crystals that are bonded in three dimensions, it lay typically 13% above single crystals' measured values and 50% above polycrystals', and one in ten was off by a factor of 2."}, "notes": ["The crystal is taken as perfectly ordered, and any mixing of its elements on one kind of site, as in a solid solution, would usually lower the conductivity, and greatly if their masses differ widely.", "The conductivity is a mean over directions, for the perfect lattice as it is at 0 K, whether or not that survives to this temperature.", "The force constants were fitted to the forces in 36 randomly displaced supercells, with Born charges found by perturbation theory with r²SCAN.", "The strongest bonds set the cubic forces' share, which says little of a loosely held atom.", "The carriers' medians are weighted by the heat that each mode carries, and that of the free path needn't be the product of the other two. These medians follow whichever modes still carry the heat, so more scattering can raise them.", "Branches are counted from the lowest at each wavevector.", "The phonons' mesh has 250 wavevectors, and a listed mode's share of the heat is that of all its equivalent wavevectors together. The modes nearest Γ also stand for the longer waves that the mesh misses, so their shares, and those of the lowest frequencies, depend on the mesh.", "Tunnelling between branches is in the conductivity, and is left out of the shares of the heat and of the medians.", "An element's sites are numbered in the order in which the structure lists them.", "Wavevectors q are in the reciprocal axes of the conventional cell.", "The remaining notes are on the crystal's structure and ground state.", "The gap in r²SCAN is typically 20 to 30% too narrow, by our tests."], "caution": "The crystal's structure or ground state is in some doubt; see the notes after the results.", "values": {"conductivity_W_per_m_K": 6.7, "conductivity_by_axis_W_per_m_K": {"a": 6.6, "b": 6.6, "c": 7.1}, "isotopically_pure_conductivity_W_per_m_K": 6.8, "conductivity_in_100_nm_grains_W_per_m_K": 4.0, "conductivity_by_axis_within_one_100_nm_grain_W_per_m_K": {"a": 3.9, "b": 3.9, "c": 4.3}, "frequency_below_which_heat_is_carried_in_100_nm_grains_cm-1": {"50%": 79, "90%": 235}, "percent_of_heat_by_the_lowest_three_branches_in_100_nm_grains": 71, "lattice_thermal_diffusivity_mm2_per_s": 2.6, "isochoric_heat_capacity_MJ_per_m3_K": 2.6, "heat_carriers": {"median_free_path_nm": 83, "median_speed_km_per_s": 4.4, "median_lifetime_ps": 13, "percent_of_heat_capacity_that_carries_half_the_heat": 0.24}, "frequency_below_which_heat_is_carried_cm-1": {"50%": 57, "90%": 165}, "percent_of_heat_by_frequency_cm-1": {"0 to 50": 26, "50 to 75": 41, "75 to 100": 12, "100 to 125": 9, "125 to 150": 1, "150 to 175": 2, "175 to 200": 2, "200 to 225": 2, "225 to 250": 1, "over 250": 5}, "percent_of_heat_by_branch": {"1": 19, "2": 36, "3": 30, "4": 1, "5": 1, "6": 1, "7 to 132": 12}, "modes_that_carry_the_most_heat": [{"branch": 2, "at": "q = (1/5, 0, 1/5)", "equivalent_wavevectors": 8, "frequency_cm-1": 46, "speed_km_per_s": 4.7, "lifetime_ps": 64, "percent_of_heat": 9.8}, {"branch": 3, "at": "q = (1/5, 0, 0)", "equivalent_wavevectors": 4, "frequency_cm-1": 55, "speed_km_per_s": 8.4, "lifetime_ps": 33, "percent_of_heat": 9.3}, {"branch": 2, "at": "q = (1/5, 1/5, 0)", "equivalent_wavevectors": 4, "frequency_cm-1": 46, "speed_km_per_s": 4.8, "lifetime_ps": 76, "percent_of_heat": 6.0}, {"branch": 3, "at": "q = (0, 0, 1/5)", "equivalent_wavevectors": 2, "frequency_cm-1": 55, "speed_km_per_s": 8.2, "lifetime_ps": 42, "percent_of_heat": 5.7}, {"branch": 3, "at": "q = (1/5, 0, 1/5)", "equivalent_wavevectors": 8, "frequency_cm-1": 72, "speed_km_per_s": 7.5, "lifetime_ps": 12, "percent_of_heat": 4.6}, {"branch": 2, "at": "q = (1/5, 1/5, 1/5)", "equivalent_wavevectors": 8, "frequency_cm-1": 52, "speed_km_per_s": 4.4, "lifetime_ps": 28, "percent_of_heat": 3.3}, {"branch": 1, "at": "q = (1/5, 1/5, 1/5)", "equivalent_wavevectors": 8, "frequency_cm-1": 52, "speed_km_per_s": 4.4, "lifetime_ps": 26, "percent_of_heat": 3.2}, {"branch": 2, "at": "q = (1/5, 0, 0)", "equivalent_wavevectors": 4, "frequency_cm-1": 27, "speed_km_per_s": 4.0, "lifetime_ps": 37, "percent_of_heat": 2.5}], "heat_capacity_weighted_anharmonic_linewidth_percent_of_frequency": 2.7, "cubic_forces_at_classical_thermal_displacements_percent_of_harmonic": 11, "four_phonon_percent_of_heat_carrying_phonons_scattering": 4, "tunnelling_percent_of_conductivity": 16}, "structure": {"cell": {"a": 10.21, "c": 10.089}, "sites": [["Zr", "4a", 0, 0, 0], ["Zr", "4b", 0.5, 0, 0.0346], ["Zr", "8c", 0.229, 0.729, 0.0233], ["Zr", "16d", 0.0297, 0.2443, 0.2508], ["O", "8c", 0.122, 0.622, 0.1802], ["O", "16d", 0.1036, 0.137, 0.6262], ["O", "16d", 0.1169, 0.1495, 0.8808], ["N", "8c", 0.1105, 0.6105, 0.8914], ["N", "8c", 0.1365, 0.6365, 0.6127]], "relaxed_in": "r²SCAN", "starting_structure": "a calculated one from the Materials Project"}, "ground_state": {"method": "r²SCAN", "program": "dft", "energy_above_hull_meV_per_atom": 1, "magnetic_order": "none"}, "notes_on_the_results": {"notes": ["The conductivity would be 4% higher without four-phonon scattering, and unchanged in the relaxation-time approximation.", "Our own correction for the longest sound waves, which phono3py's mesh samples poorly, gives 17% of the conductivity.", "The grains' walls are taken to scatter every phonon. The conductivity in grains includes 1.1 W/(m K) of tunnelling, which was calculated again with the walls' scattering added to the modes' widths. The values by axis within one grain include tunnelling.", "Tunnelling isn't calculated again for the mean values without four-phonon scattering and with one isotope of each element, but is held at 1.1 W/(m K).", "By the fitted force constants, the lowest optical mode at Γ is 132 cm⁻¹, with 63% of its kinetic energy on Zr (31% on Zr3 and 18% on Zr4) and 36% on O (27% on O3); and the lowest mode of the waves that double the cell, at q = (1/2, 1/2, 0), is 85 cm⁻¹, moving the atoms mostly along c, with 82% of its kinetic energy on Zr (40% on Zr4 and 24% on Zr3) and 12% on O. A mode can be low because its atoms are heavy, so these shares needn't show which atom is held most loosely.", "A separate calculation of its harmonic spectrum, by frozen waves, found no imaginary mode at its own wavevectors.", "The remaining notes are on the crystal's structure and ground state.", "Learned potentials relaxed some other structures of this formula and put them higher, and DFT didn't calculate them, so one may still be lower."]}, "run_times": {"this_property": ["Drawing of randomly displaced supercells: 4 s on 4 vCPUs (AMD EPYC).", "r²SCAN single point, 40 runs: from 13 s (132 atoms, 2 k-points) to 57 s (220 atoms, 4 k-points) on 16 vCPUs (AMD EPYC), summing to 20 min.", "r²SCAN DFPT permittivity and Born charges with their ground state (44 atoms, 3×3×3 k-mesh, further k-points of its own for the field's response): 22 s on 16 vCPUs (AMD EPYC).", "phono3py and FourPhonon, phonon Boltzmann transport with three-phonon scattering and randomly sampled four-phonon processes, after a fit of force constants to given forces (44 atoms, 250 three-phonon q-points): 14 min on 16 vCPUs (AMD EPYC).", "Together these used 9.1 vCPU-hours."]}}